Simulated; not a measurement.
{"formula": "BaNd2ZnO5", "space_group": "I4/mcm", "property": "the electronic and static permittivities, Born charges and optical vibrations at Γ", "method": {"name": "the dielectric response, starting from the crystal as relaxed in r²SCANh", "program": "our DFT code", "run_in": "r²SCANh", "as_run": ["Our DFT code calculated the response to a field and the vibrations at Γ by perturbation theory in r²SCANh, for the relaxed crystal. The force constants come from a coarser k-mesh than usual, and are corrected by the change that r²SCAN shows between the two."], "by_quantity": ["birefringence: r²SCANh, of the electrons alone, at long wavelengths; in size", "refractive index: r²SCANh, of the electrons alone, at long wavelengths"], "in_general": "Perturbation theory gives the electronic permittivity and, except in most magnets, the Born charges. Where it can't take the ground state's functional, another stands in. Harmonic vibrations give the ions' part. Against measurements, r²SCAN's electronic permittivity was typically 5% off (HSE06's 2%), at worst 31% high or 66% low, and the top frequency 3%. Across 120 crystals, r²SCAN's static permittivity was typically 4% off below 20, and 21% above. Our DFT code gives the electrons' response and force constants. A repeat uses VASP. Our own scripts take slopes where runs give only forces or Berry phases, impose symmetry and sum rules, find the modes, and apply Gonze and Lee's formulas.", "caveats": ["Our PAW files hold the 4f electrons of Nd in the core, as those of a trivalent ion, so its 4f moments and levels are left out unless a method treats that shell by name."]}, "notes": ["Our DFT code calculated the response to a field and the vibrations at Γ by perturbation theory in r²SCANh, for the relaxed crystal. The force constants come from a coarser k-mesh than usual, and are corrected by the change that r²SCAN shows between the two."], "values": {"electronic_permittivity": 4.21, "static_permittivity": 23.3, "refractive_index": 2.051, "birefringence": 0.02, "lowest_optical_vibration_at_Γ_in_cm⁻¹": 77, "highest_vibration_at_Γ_without_the_longitudinal_shift_in_cm⁻¹": 659, "highest_vibration_at_Γ_with_the_longitudinal_shift_in_cm⁻¹": 668}, "structure": {"cell": {"a": 6.76, "c": 11.536}, "sites": [["Ba", "4a", 0, 0, 0.25], ["Nd", "8h", 0.1724, 0.6724, 0], ["Zn", "4b", 0, 0.5, 0.25], ["O", "4c", 0, 0, 0], ["O", "16l", 0.1442, 0.6442, 0.3687]], "relaxed_in": "r²SCANh", "starting_structure": "a measured one from the Crystallography Open Database"}, "notes_on_the_results": {"notes": ["Electronic permittivity ε∞, with the ions held: 4.23 in the plane of a and b and 4.15 along c, with a mean of 4.21. Well below the gap and above the vibrations, the mean gives a refractive index of 2.051, and the birefringence is 0.020, with the lower index for a field along c.", "Born charges in e, as means over directions: Ba +2.69 (principal values +2.52, +2.52 and +3.05), Nd +3.96 (principal values +3.50, +3.96 and +4.40), Zn +2.01 (principal values +1.71, +1.71 and +2.60), O1 −2.62 (principal values −2.93, −2.93 and −2.02), O2 −2.50 (principal values −3.01, −2.27 and −2.21).", "Static permittivity, with the ions free and the cell held: 24.0 in the plane of a and b and 21.9 along c, with a mean of 23.3. Of the 19.1 that the ions add to the mean, 5.73 comes from the vibration at 184 cm⁻¹ (kinetic energy 48% Nd and 41% O), 2.78 from that at 208 cm⁻¹ (52% O, 35% Zn and 11% Nd) and 2.58 from that at 110 cm⁻¹ (71% Ba and 13% O). The lowest vibration that adds 0.1 or more is at 101 cm⁻¹ (69% Ba and 28% Nd), and adds 0.45. The polar vibrations' mean frequency, weighted by what each adds and taken over inverse squares, is 170 cm⁻¹.", "Optical vibrations at Γ, without the longitudinal shift, run from 77 to 659 cm⁻¹, and number 51. The lowest one's kinetic energy is 77% Ba and 21% Nd, and the highest one's 100% O. With the field that a long polar wave brings, the highest frequency in any direction is 668 cm⁻¹, and that vibration's kinetic energy is 88% O."]}, "run_times": {"this_calculation": ["Our DFT code, r²SCANh DFPT Γ-point phonons with their ground state (18 atoms, 16 k-points): 11 min on 16 vCPUs (AMD EPYC).", "Our DFT code, r²SCAN DFPT Γ-point phonons with their ground state, 2 runs (18 atoms): 83 s (16 k-points) and 2.7 min (32 k-points) on 16 vCPUs.", "Our DFT code, r²SCANh single point (18 atoms, 16 k-points): 24 s on 16 vCPUs (AMD EPYC).", "Our DFT code, r²SCANh DFPT permittivity and Born charges with their ground state (18 atoms, 16 k-points): 3.1 min on 16 vCPUs (Intel Xeon).", "Together these used 4.9 vCPU-hours."]}}